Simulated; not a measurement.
{"formula": "Y6ZnGe2S14", "space_group": "P3", "property": "Pockels effect", "method": {"name": "r²SCAN perturbation theory for χ⁽²⁾, the Raman tensors, the Born charges and the vibrations at Γ, in a clamped cell at 0 K and at low optical frequency", "program": "The DFT code, with our own scripts for combining those by Veithen, Gonze and Ghosez's formula", "known_error": "In our tests on ten bulk crystals with gaps over 1.5 eV in r²SCAN, a main entry was typically 16% from the measured one and 0.6 to 1.3 times it, but three or four times off against films of AlN and GaN, and other entries were rougher."}, "notes": ["r is in Voigt's notation, with x along a and z along c. Symmetry gives the entries that aren't listed, and all change sign in the inverted crystal.", "Each largest value is over all polarisations of the light and directions of the field. The field's sense, which isn't given, is the one that makes r positive, and its parts' signs follow that.", "A field E changes the refractive index n by −n³rE/2.", "The remaining notes are on the crystal's structure and ground state.", "The gap in r²SCAN is typically 20 to 30% too narrow, by our tests."], "structure": {"cell": {"a": 9.746, "c": 5.917}, "sites": [["Y", "3d", 0.1428, 0.3592, 0], ["Y", "3d", 0.3591, 0.2178, 0.5086], ["Zn", "1a", 0, 0, 0.2921], ["Ge", "1b", "1/3", "2/3", 0.4222], ["Ge", "1c", "2/3", "1/3", 0.9335], ["S", "1b", "1/3", "2/3", 0.7943], ["S", "1c", "2/3", "1/3", 0.3043], ["S", "3d", 0.1015, 0.251, 0.5592], ["S", "3d", 0.0963, 0.5727, 0.2647], ["S", "3d", 0.2483, 0.1457, 0.0785], ["S", "3d", 0.5227, 0.0965, 0.7744]], "relaxed_in": "r²SCAN", "starting_structure": "a calculated one from the Materials Project"}, "values": {"largest_r_pm_per_V": 2.12, "largest_n3r_pm_per_V": 36.9, "largest_n3r_over_the_permittivity_along_the_field_pm_per_V": 1.91, "of_the_largest_r": {"light_polarised": "along a", "field": "at θ = 8° from z and φ = 90° from x", "electrons_part_pm_per_V": -0.01, "ions_part_pm_per_V": 2.12, "clamped_permittivity_along_the_field": 19.4, "vibrations_that_give_most": [{"frequency_cm-1": 156, "part_pm_per_V": 0.97, "kinetic_energy": "45% on S, 45% on Y and 10% on Ge"}, {"frequency_cm-1": 142, "part_pm_per_V": 0.39, "kinetic_energy": "64% on S and 27% on Ge"}, {"frequency_cm-1": 216, "part_pm_per_V": 0.34, "kinetic_energy": "68% on S and 28% on Y"}]}, "of_the_largest_n3r_over_the_permittivity": {"light_polarised": "at θ = 86° from z and φ = 27° from x", "field": "at θ = 17° from z and φ = 35° from x", "refractive_index": 2.591, "r_pm_per_V": 2.1, "electrons_part_pm_per_V": 0.01, "ions_part_pm_per_V": 2.09, "clamped_permittivity_along_the_field": 19.2, "vibrations_that_give_most": [{"frequency_cm-1": 156, "part_pm_per_V": 0.93, "kinetic_energy": "45% on S, 45% on Y and 10% on Ge"}, {"frequency_cm-1": 142, "part_pm_per_V": 0.37, "kinetic_energy": "64% on S and 27% on Ge"}]}, "r_pm_per_V": {"r13": -2.1, "r51": -0.62, "r33": 0.43, "r22": 0.28, "r41": 0.05, "r11": 0.0}, "electrons_parts_pm_per_V": {"r13": 0.02, "r51": 0.02, "r33": 0.17, "r22": 0.13, "r41": 0.0, "r11": -0.03}, "ions_parts_pm_per_V": {"r13": -2.12, "r51": -0.64, "r33": 0.26, "r22": 0.15, "r41": 0.05, "r11": 0.03}, "refractive_indices_for_light_polarised": {"across c": 2.591, "along c": 2.633}}, "ground_state": {"method": "r²SCAN", "program": "dft", "energy_above_hull_meV_per_atom": 11, "magnetic_order": "none"}, "notes_on_the_results": {"notes": ["The electrons' response keeps r²SCAN's own gap, which is about 2.5 eV on its k-mesh, though a mesh can miss the band edges. The cell is clamped, as above its acoustic resonances, so the part that a piezoelectric strain adds is left out.", "The product n³r is largest for about the same light and field as r."]}, "run_times": {"this_property": ["r²SCAN DFPT Raman tensors and χ⁽²⁾ with their ground state (23 atoms, 36 k-points, 96-point k-mesh for the density and further k-points of its own for the field's response): 5.3 min on 16 vCPUs (Intel Xeon).", "r²SCAN DFPT Γ-point phonons, permittivity and Born charges with their ground state (23 atoms, 36 k-points, further k-points of its own for the field's response): 83 s on 16 vCPUs (AMD EPYC).", "Together these used 1.8 vCPU-hours."]}}